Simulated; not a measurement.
{"formula": "Sb4Se3S3", "space_group": "P2_1/m", "property": "lattice thermal conductivity", "of": {"temperature_K": 300}, "method": {"name": "the phonons' Boltzmann equation with three-phonon, four-phonon and isotope scattering, and wave-like tunnelling between branches, on forces from r²SCAN+rVV10", "program": "The DFT code, phono3py 4.13 and FourPhonon 1.3, with our own scripts for the force constants", "known_error": "Our test against measurement left out runs that failed such a check."}, "notes": ["The conductivity is the ordered model's. Scattering by disorder is left out, so the disordered alloy's may be several times lower, above all where it mixes unlike masses.", "Wavevectors q are in the reciprocal axes of the conventional cell.", "The values leave out spin–orbit coupling.", "The remaining notes are on the crystal's structure and ground state.", "Without spin–orbit coupling, a narrow gap in r²SCAN+rVV10 of a compound of Sb, Te, Hg or Tl can be too wide as well as too narrow."], "caution": "Some of these results are doubtful; see the notes after them.", "structure": {"cell": {"a": 11.366, "b": 3.913, "c": 11.876, "beta": 91}, "sites": [["Sb", "2e", 0.0246, 0.25, 0.3555], ["Sb", "2e", 0.4655, 0.25, 0.858], ["Sb", "2e", 0.6762, 0.25, 0.5312], ["Sb", "2e", 0.8296, 0.25, 0.0269], ["Se", "2e", 0.443, 0.25, 0.3698], ["Se", "2e", 0.697, 0.25, 0.2094], ["Se", "2e", 0.817, 0.25, 0.7128], ["S", "2e", 0.0586, 0.25, 0.8836], ["S", "2e", 0.1237, 0.25, 0.5415], ["S", "2e", 0.3784, 0.25, 0.0462]], "relaxed_in": "r²SCAN+rVV10", "starting_structure": "an ordered model of a disordered alloy, made by putting other elements into a structure from the Materials Project or the Crystallography Open Database and relaxing it with the learned potential PET-OMat"}, "values": {"conductivity_W_per_m_K": null}, "ground_state": {"method": "r²SCAN+rVV10", "program": "dft", "energy_above_hull_meV_per_atom": 1, "magnetic_order": "none"}, "notes_on_the_results": {"notes": ["The conductivity isn't settled, since much of the heat would pass by tunnelling between modes, which this method overestimates in a crystal of weakly bound layers, chains or molecules.", "The solution itself came to 1.20 W/(m K), as a mean over directions. That and the figures below may be far off, and count as no values. The force constants were fitted to the forces in 70 randomly displaced supercells, with Born charges found by perturbation theory with r²SCAN.", "By direction, the solution came to 0.81 W/(m K) along a, 2.26 along b and 0.53 along c. Across weak bonds the value is the least sure: in three layered crystals, other random supercells moved it by 11 to 24%, and the ratio of the best direction to the worst by up to 37%. The middle principal value, 0.81, may be too high, since 28% of it is tunnelling between modes, which this method overestimates across weakly bound chains or molecules.", "The heat capacity is 1.49 MJ/(m³ K). In displacements as large as classical thermal motion's, the cubic forces are 18% of the harmonic ones. The strongest bonds set that figure, which says little of a loosely held atom. Over all the modes, most of which carry little heat, the phonons' widths are on average 5.1% of their frequencies. Four-phonon collisions make 13% of the scattering of those that carry the heat.", "Half of the heat is carried by phonons below 28 cm⁻¹, and nine tenths below 85, in a spectrum that reaches 325. Half is carried by free paths of over 14 nm, in modes that hold 1.1% of the heat capacity. Half is carried by phonons that are faster than 1.6 km/s, and half by those that live longer than 8.9 ps. These medians follow whichever modes still carry the heat, so more scattering can raise them. Those figures are of the mean over directions. In the worst one, half of the heat is carried by modes that hold 0.06% of the heat capacity, and the carriers' velocities have a median component that way of 1.1 km/s, and their lifetimes a median of 28 ps. In the best, those are 1.7%, 1.5 km/s and 5.6 ps.", "By frequency, in steps of 20 cm⁻¹ from zero, the shares of the heat are 27, 38, 14, 9, 6, 1 and 1%, with 5% above 140. By branch, counted from the lowest at each wavevector, the first 6 carry 16, 19, 18, 9, 5 and 3%, and the other 54 together 30%.", "These are the 8 modes with the largest shares of the heat on this mesh of 325 wavevectors, each with its number of equivalent wavevectors, its frequency, speed and lifetime, and their joint share: branch 3 at q = (0, 1/13, 0), ×2, 26 cm⁻¹, 3.7 km/s, 31 ps, 4.6%; branch 3 at q = (0, 1/13, 1/5), ×4, 27 cm⁻¹, 3.3 km/s, 25 ps, 4.5%; branch 3 at q = (0, 0, 1/5), ×2, 13 cm⁻¹, 2.3 km/s, 74 ps, 3.4%; branch 1 at q = (0, 0, 1/5), ×2, 6 cm⁻¹, 1.1 km/s, 170 ps, 1.8%; branch 2 at q = (0, 0, 1/5), ×2, 10 cm⁻¹, 1.7 km/s, 70 ps, 1.8%; branch 2 at q = (1/5, 0, 0), ×2, 13 cm⁻¹, 2.0 km/s, 48 ps, 1.7%; branch 1 at q = (0, 1/13, 1/5), ×4, 14 cm⁻¹, 1.8 km/s, 29 ps, 1.5%; branch 2 at q = (0, 1/13, 0), ×2, 13 cm⁻¹, 2.1 km/s, 33 ps, 1.5%. The modes nearest Γ also stand for the longer waves that the mesh misses, so their shares, and those of the lowest frequencies, depend on the mesh.", "It would be 14% higher without four-phonon scattering, the same with one isotope of each element, and 1% lower by relaxation times, which treat every collision as resisting the flow. Tunnelling between modes gives 21% of it, or 0.25 W/(m K), which is left out of the shares of the heat above. Tunnelling isn't calculated again for any figure in grains, with one isotope or without four-phonon scattering. Our own correction for the longest sound waves, which phono3py's mesh samples poorly, gives 11% of the conductivity. In grains of 100 nm, whose walls scatter every phonon, it is 0.98 W/(m K), or 82% as much.", "At 300 K its phonons are strongly damped. Heat then also shifts their frequencies, which is left out, and can change the value by a third or more.", "A separate calculation of its harmonic spectrum, by frozen waves, found no imaginary mode at its own wavevectors."]}, "run_times": {"this_property": ["Drawing of randomly displaced supercells: 1 s on 4 vCPUs (Intel Xeon).", "r²SCAN+rVV10 single point, 74 runs: from 13 s (60 atoms, 5 k-points) to 95 s (100 atoms, 4 k-points) on 16 vCPUs, summing to 39 min.", "r²SCAN DFPT permittivity and Born charges with their ground state (20 atoms, 48 k-points, 48-point k-mesh for the density and further k-points of its own for the field's response): 2.4 min on 16 vCPUs (AMD EPYC).", "phono3py and FourPhonon, phonon Boltzmann transport with three-phonon scattering and randomly sampled four-phonon processes, after a fit of force constants to given forces (20 atoms, 325 three-phonon q-points): 5.3 min on 16 vCPUs (Intel Xeon).", "Together these used 12 vCPU-hours."]}}